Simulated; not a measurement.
{"material": "amorphous Mg₀.₆P₀.₄O₁.₆ on Si", "family": "amorphous insulators on silicon, germanium and other cubic channels", "design": {"channel": "Si", "host": "Mg", "guest": "P", "share": 0.4, "nitrogen": 0}, "what": "one cell of amorphous Mg₀.₆P₀.₄O₁.₆", "formula": "Mg27O72P18", "method": "Quenched from the melt with the learned potential PET-MAD, which also gave the vibrations, and relaxed with its cell in r²SCAN (our DFT code). The gap with vibrations is from one snapshot, so its difference from the gap at rest is noisy. A gap is at Γ. It passes over one filled level for every 20 anions, and up to as many empty ones that are spread over fewer than ten atoms. The optical permittivity is from r²SCAN in VASP.", "check_against_measurements": {"summary": "This method failed its check, against internal photoemission from one group on 12 channels and photoemission from seven groups on silicon. Between channels, a change in the insulator's conduction edge over the channel's valence edge was 0.68 eV off (root mean square), where 0.5 was allowed and predicting no change gives 0.70. A change of insulator was 0.69 eV off for electrons, against 0.64, and 0.87 for holes, against 0.92. Without silica, both were about twice as far off as predicting no change. Against internal photoemission, the conduction edges of insulators other than silica lay 0.5 eV too low on silicon, on average, and 0.5 eV too high on germanium. Barriers for holes were 0.7 eV too high on average, and Al₂O₃'s and HfO₂'s on silicon 0.9 to 2.3 eV too high. Nine of the alloy channels weren't compared, SiGe among them. The channel's gap, which the barrier for electrons subtracts, is unchecked, as are the density, the permittivity and the bonds.", "properties": {}}, "caveats": ["By our own rule, a cell is partly crystallised if its cations' strongest Bragg peak is over half a perfect crystal's. Glassy ones have 0.15 to 0.4 of it, and some lie between.", "The hybrid's gaps of these glasses can miss those of real films by about 2 eV either way. Silica's is 9.9 eV against a measured 8.9 (Afanas'ev and Stesmans, 2000)."], "quench_ps": 15.0, "partly_crystallised": false, "density_g_cm3": 2.586, "optical_permittivity_zz": 2.295, "gap_ev": {"r2scan": 5.046, "hse06": 6.167, "dielectric_dependent_pbe0": 8.818, "dielectric_dependent_pbe0_with_vibrations": 8.33}, "cations": {"Mg": {"anions_around": 4.778, "median_bond_angstrom": 2.035}, "P": {"anions_around": 4.0, "median_bond_angstrom": 1.539}}, "largest_force_left_ev_angstrom": 0.044, "structure_from_learned_potential": {"lattice_angstrom": [[11.514, 0.0, 0.0], [0.0, 11.514, 0.0], [0.0, 0.0, 11.514]], "sites_fractional": [["O", 0.3958, 0.3676, 0.5296], ["Mg", 0.1794, 0.968, 0.3601], ["O", 0.4191, 0.4378, 0.7673], ["O", 0.7602, 0.4282, 0.9703], ["Mg", 0.202, 0.197, 0.2471], ["O", 0.0639, 0.6815, 0.6745], ["Mg", 0.9636, 0.9987, 0.8756], ["O", 0.0192, 0.6351, 0.8871], ["O", 0.7439, 0.1367, 0.3309], ["Mg", 0.326, 0.0192, 0.5716], ["O", 0.0967, 0.4704, 0.1576], ["O", 0.4571, 0.7334, 0.5172], ["O", 0.5449, 0.5687, 0.4148], ["O", 0.0725, 0.8886, 0.2385], ["O", 0.7235, 0.9527, 0.2123], ["O", 0.6665, 0.7244, 0.2434], ["O", 0.17, 0.2387, 0.8839], ["O", 0.8457, 0.3473, 0.4327], ["Mg", 0.4178, 0.5227, 0.9959], ["Mg", 0.8621, 0.5847, 0.9321], ["O", 0.6315, 0.9562, 0.4011], ["O", 0.9424, 0.0627, 0.5053], ["O", 0.6731, 0.7314, 0.5106], ["O", 0.7489, 0.0316, 0.5993], ["O", 0.073, 0.2221, 0.5908], ["Mg", 0.5477, 0.2018, 0.1245], ["P", 0.3553, 0.3729, 0.2037], ["O", 0.0164, 0.8447, 0.8063], ["Mg", 0.4044, 0.0045, 0.2805], ["Mg", 0.7387, 0.8189, 0.3617], ["O", 0.3555, 0.6981, 0.2761], ["P", 0.8735, 0.0013, 0.6126], ["O", 0.1458, 0.0149, 0.5614], ["Mg", 0.296, 0.7438, 0.4343], ["P", 0.3014, 0.4928, 0.7686], ["O", 0.5446, 0.4092, 0.009], ["O", 0.2533, 0.0392, 0.2227], ["Mg", 0.0748, 0.8479, 0.5986], ["O", 0.4524, 0.6638, 0.0911], ["P", 0.2985, 0.7478, 0.7421], ["O", 0.7562, 0.1857, 0.8716], ["O", 0.2668, 0.5131, 0.8945], ["O", 0.3991, 0.152, 0.4574], ["P", 0.0324, 0.7875, 0.3182], ["O", 0.0683, 0.6707, 0.2746], ["P", 0.6663, 0.0376, 0.297], ["O", 0.9035, 0.7954, 0.344], ["Mg", 0.5468, 0.5998, 0.2406], ["O", 0.5697, 0.5813, 0.6293], ["Mg", 0.1682, 0.3994, 0.0058], ["Mg", 0.6173, 0.8428, 0.1332], ["O", 0.2425, 0.5782, 0.4517], ["O", 0.4541, 0.8656, 0.1792], ["O", 0.1323, 0.2248, 0.0907], ["O", 0.109, 0.8148, 0.4322], ["P", 0.7249, 0.8369, 0.9013], ["Mg", 0.7976, 0.6201, 0.2188], ["O", 0.9066, 0.5682, 0.1016], ["O", 0.8945, 0.8684, 0.5958], ["O", 0.9089, 0.3653, 0.1882], ["O", 0.6713, 0.5225, 0.1456], ["O", 0.8381, 0.5545, 0.3657], ["Mg", 0.6036, 0.0917, 0.6477], ["P", 0.8907, 0.4686, 0.448], ["O", 0.5319, 0.2383, 0.6156], ["O", 0.7092, 0.3976, 0.6915], ["O", 0.781, 0.9694, 0.916], ["P", 0.8172, 0.469, 0.7017], ["O", 0.4815, 0.972, 0.6327], ["O", 0.3414, 0.9205, 0.4222], ["Mg", 0.5296, 0.8929, 0.7769], ["Mg", 0.8742, 0.3068, 0.9007], ["Mg", 0.7954, 0.2869, 0.2801], ["O", 0.2549, 0.3652, 0.2941], ["O", 0.9343, 0.0462, 0.719], ["O", 0.3136, 0.4292, 0.0909], ["O", 0.993, 0.4075, 0.987], ["O", 0.2697, 0.792, 0.091], ["O", 0.4491, 0.4496, 0.2579], ["Mg", 0.182, 0.9346, 0.1113], ["P", 0.5627, 0.6504, 0.5187], ["Mg", 0.1794, 0.2612, 0.7142], ["P", 0.1031, 0.165, 0.9757], ["O", 0.2006, 0.7415, 0.8372], ["O", 0.4081, 0.7807, 0.8009], ["O", 0.1084, 0.1341, 0.3883], ["P", 0.6853, 0.0844, 0.9081], ["O", 0.8018, 0.5899, 0.7608], ["O", 0.6223, 0.0916, 0.0211], ["O", 0.0251, 0.4782, 0.453], ["O", 0.9145, 0.4017, 0.7584], ["O", 0.9732, 0.1653, 0.9426], ["O", 0.6074, 0.845, 0.9606], ["O", 0.2042, 0.4328, 0.6993], ["Mg", 0.1372, 0.5234, 0.3187], ["Mg", 0.5029, 0.8923, 0.4891], ["Mg", 0.5473, 0.4125, 0.6557], ["P", 0.0645, 0.7217, 0.8044], ["O", 0.1281, 0.0316, 0.9748], ["O", 0.855, 0.5184, 0.5754], ["O", 0.6992, 0.8218, 0.7708], ["O", 0.3195, 0.1923, 0.6478], ["O", 0.5499, 0.0851, 0.2489], ["O", 0.2559, 0.8195, 0.6403], ["O", 0.3067, 0.6156, 0.6993], ["Mg", 0.7816, 0.7285, 0.65], ["Mg", 0.3812, 0.4878, 0.415], ["O", 0.3923, 0.2483, 0.1782], ["O", 0.602, 0.0459, 0.8124], ["Mg", 0.1319, 0.5431, 0.5755], ["P", 0.9727, 0.4521, 0.1136], ["P", 0.4098, 0.2379, 0.5571], ["P", 0.3766, 0.7559, 0.1574], ["P", 0.6656, 0.4173, 0.0641], ["P", 0.0694, 0.1177, 0.5141], ["O", 0.6801, 0.3073, 0.1421], ["O", 0.8083, 0.7532, 0.9544]]}, "structure_after_r2scan": {"lattice_angstrom": [[11.658, -0.155, -0.0], [-0.155, 11.339, 0.033], [-0.0, 0.033, 11.495]], "sites_fractional": [["O", 0.3929, 0.368, 0.5419], ["Mg", 0.1758, 0.9642, 0.3588], ["O", 0.4172, 0.4569, 0.7848], ["O", 0.763, 0.4293, 0.9717], ["Mg", 0.2019, 0.1916, 0.2421], ["O", 0.0666, 0.6813, 0.6721], ["Mg", 0.9603, 0.997, 0.8736], ["O", 0.0152, 0.6372, 0.8861], ["O", 0.736, 0.1454, 0.3372], ["Mg", 0.3214, 0.0116, 0.5792], ["O", 0.1001, 0.4722, 0.157], ["O", 0.4652, 0.7364, 0.51], ["O", 0.5451, 0.5628, 0.4174], ["O", 0.0651, 0.8859, 0.2323], ["O", 0.725, 0.9583, 0.2184], ["O", 0.6647, 0.7261, 0.2452], ["O", 0.1673, 0.2386, 0.8818], ["O", 0.8605, 0.3333, 0.4429], ["Mg", 0.4242, 0.5119, 0.9818], ["Mg", 0.861, 0.5847, 0.9347], ["O", 0.633, 0.9561, 0.406], ["O", 0.9424, 0.0706, 0.5023], ["O", 0.6793, 0.7259, 0.5086], ["O", 0.751, 0.0452, 0.6009], ["O", 0.0813, 0.2302, 0.5807], ["Mg", 0.5508, 0.2027, 0.1254], ["P", 0.359, 0.3673, 0.1994], ["O", 0.0117, 0.8463, 0.7957], ["Mg", 0.4, 0.9962, 0.2691], ["Mg", 0.7398, 0.8216, 0.3627], ["O", 0.3688, 0.6876, 0.2684], ["P", 0.8724, 0.0103, 0.6106], ["O", 0.1423, 0.0173, 0.5571], ["Mg", 0.3122, 0.7359, 0.4234], ["P", 0.2968, 0.5029, 0.774], ["O", 0.5498, 0.4002, 0.0096], ["O", 0.2504, 0.0318, 0.2187], ["Mg", 0.0659, 0.8524, 0.5984], ["O", 0.4509, 0.6583, 0.0773], ["P", 0.2936, 0.7607, 0.7491], ["O", 0.7571, 0.1892, 0.8747], ["O", 0.2554, 0.5203, 0.8972], ["O", 0.3985, 0.1509, 0.4688], ["P", 0.0271, 0.7824, 0.3129], ["O", 0.0777, 0.6689, 0.2769], ["P", 0.664, 0.0408, 0.3018], ["O", 0.896, 0.7735, 0.3225], ["Mg", 0.5471, 0.5979, 0.2395], ["O", 0.5645, 0.5866, 0.6333], ["Mg", 0.1681, 0.4021, 0.0078], ["Mg", 0.6193, 0.847, 0.1351], ["O", 0.2494, 0.5743, 0.4494], ["O", 0.4545, 0.8628, 0.1673], ["O", 0.133, 0.2234, 0.0887], ["O", 0.0871, 0.8207, 0.4315], ["P", 0.7244, 0.8354, 0.9014], ["Mg", 0.8024, 0.6272, 0.2243], ["O", 0.9101, 0.5691, 0.1062], ["O", 0.8866, 0.8749, 0.5907], ["O", 0.9157, 0.3601, 0.1886], ["O", 0.6727, 0.5292, 0.1407], ["O", 0.8351, 0.5332, 0.3606], ["Mg", 0.605, 0.0963, 0.6505], ["P", 0.8955, 0.4611, 0.4506], ["O", 0.5262, 0.2412, 0.6307], ["O", 0.7051, 0.3999, 0.6894], ["O", 0.78, 0.9706, 0.9162], ["P", 0.8157, 0.4689, 0.7006], ["O", 0.4821, 0.973, 0.6347], ["O", 0.3384, 0.9157, 0.418], ["Mg", 0.5307, 0.8922, 0.7779], ["Mg", 0.877, 0.3073, 0.9045], ["Mg", 0.7979, 0.2944, 0.2863], ["O", 0.259, 0.3613, 0.29], ["O", 0.9368, 0.0514, 0.7168], ["O", 0.3194, 0.4221, 0.085], ["O", 0.9943, 0.4101, 0.9877], ["O", 0.2677, 0.7826, 0.0925], ["O", 0.4531, 0.4437, 0.2555], ["Mg", 0.1781, 0.9253, 0.1069], ["P", 0.5653, 0.6496, 0.5178], ["Mg", 0.1784, 0.2617, 0.7134], ["P", 0.1015, 0.1627, 0.9744], ["O", 0.1933, 0.7507, 0.8397], ["O", 0.4001, 0.7929, 0.8129], ["O", 0.1084, 0.1337, 0.3811], ["P", 0.6865, 0.085, 0.9109], ["O", 0.804, 0.5917, 0.7589], ["O", 0.6256, 0.0891, 0.0253], ["O", 0.0274, 0.4836, 0.4535], ["O", 0.909, 0.4, 0.7585], ["O", 0.9728, 0.1627, 0.9437], ["O", 0.6099, 0.8397, 0.9629], ["O", 0.2096, 0.4356, 0.6982], ["Mg", 0.1423, 0.5196, 0.318], ["Mg", 0.4985, 0.9014, 0.4879], ["Mg", 0.5428, 0.4175, 0.6678], ["P", 0.0612, 0.7234, 0.801], ["O", 0.1249, 0.0278, 0.9723], ["O", 0.8573, 0.5165, 0.574], ["O", 0.6971, 0.8216, 0.771], ["O", 0.3167, 0.1872, 0.659], ["O", 0.5478, 0.0807, 0.2512], ["O", 0.256, 0.8355, 0.6471], ["O", 0.3021, 0.6275, 0.7035], ["Mg", 0.7797, 0.7315, 0.6507], ["Mg", 0.3826, 0.4774, 0.414], ["O", 0.3934, 0.2405, 0.1769], ["O", 0.6031, 0.0464, 0.8155], ["Mg", 0.1368, 0.5458, 0.5737], ["P", 0.976, 0.453, 0.1152], ["P", 0.407, 0.2363, 0.5698], ["P", 0.3793, 0.7477, 0.1473], ["P", 0.6689, 0.4185, 0.0655], ["P", 0.071, 0.122, 0.5079], ["O", 0.6838, 0.3106, 0.1484], ["O", 0.8096, 0.7542, 0.9526]]}, "run_times": ["r²SCAN and HSE06 on the channel's crystal in our DFT code (8 atoms): 26 s on 16 vCPUs (Intel Xeon).", "melt, quench and vibrations of the glass with PET-MAD, 6 runs (117 atoms): 2,552 to 2,746 s each on 4 vCPUs (AMD EPYC).", "r²SCAN relaxation of the glass in our DFT code, 6 runs (117 atoms): 123 to 1,277 s each on 16 vCPUs (AMD EPYC, Intel Xeon).", "levels of the glass in our DFT code, once with HSE06 and twice with dielectric-dependent PBE0, 6 runs (117 atoms): 252 to 378 s each on 16 vCPUs (AMD EPYC, Intel Xeon).", "melt and quench of the insulator on the channel with PET-MAD, 10 runs (234 atoms): 1,162 to 1,395 s each on 16 vCPUs (AMD EPYC, Intel Xeon).", "r²SCAN relaxation of the stack in our DFT code, 10 runs (234 atoms): 150 to 381 s each on 16 vCPUs (Intel Xeon)."]}